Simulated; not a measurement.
{"formula": "BiPaTe4", "space_group": "P2/m", "property": "band gap", "method": {"name": "HSE06, without phonons or spin–orbit coupling, but for the values that name the coupling", "program": "dft", "known_error": "In our three tests on gaps that end in an empty f level, HSE06 without spin–orbit coupling lay 0 to 1.1 eV above the measured optical gap."}, "notes": ["The change that spin–orbit coupling makes to the gap is from HSE06 made self-consistent with it.", "Coordinates of k are in the reciprocal axes of the conventional cell.", "The remaining notes are on the crystal's structure and ground state.", "Few compounds of Pa have been made, so a missing competing phase is likelier than usual."], "values": {"band_gap_eV": 1.41, "gap_type": "indirect", "valence_top_at": "zone-boundary point k = (0, 0.5, 0)", "conduction_bottom_at": "zone-boundary point k = (0.5, 0.5, 0)", "least_direct_gap_eV": 1.59, "least_direct_gap_at": "zone-boundary point k = (0, 0.5, 0)", "band_gap_with_spin_orbit_eV": 1.2, "least_direct_gap_with_spin_orbit_eV": 1.27}, "structure": {"cell": {"a": 7.529, "b": 4.387, "c": 7.292, "beta": 110.31}, "sites": [["Bi", "1a", 0, 0, 0], ["Pa", "1e", 0.5, 0.5, 0], ["Te", "2m", 0.2602, 0, 0.7439], ["Te", "2n", 0.2686, 0.5, 0.2578]], "relaxed_in": "r²SCAN+rVV10", "starting_structure": "a calculated one from the Alexandria database"}, "ground_state": {"method": "r²SCAN+rVV10", "program": "dft", "energy_above_hull_meV_per_atom": 46, "band_gap_eV": 0.94, "band_gap_with_spin_orbit_eV": 0.71, "magnetic_order": "none"}, "notes_on_the_results": {"notes": ["The coupling changes the ground state's gap by at most a third, and on average narrows its direct gaps by under a third of the least one, so the bands are taken not to be inverted by it."]}, "run_times": {"this_property": ["HSE06 single point with band energies, 3 runs (6 atoms): from 64 s (24 k-points, bands at 10 k-points) to 3.2 min (45 k-points, bands at 13 k-points) on 16 vCPUs, summing to 5.8 min.", "HSE06 single point, 3 runs (6 atoms): from 25 s (45 k-points) to 65 s (72 k-points) on 16 vCPUs, summing to 2.1 min.", "HSE06+SOC single point with band energies (6 atoms, 45 k-points, bands at 3 k-points): 8.1 min on 16 vCPUs (Intel Xeon).", "Together these used 4.3 vCPU-hours."]}}